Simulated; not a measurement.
{"series": "Ions by the loss of NH2 from M(NH2)(NHtBu), in the gas", "what_changes": "the central atom, M", "about": "These values are gathered from the members' own records, and the series may have further members that aren't given here. A pair of members is compared in the methods that have both. The methods disagree on it if two put it in opposite orders, each by more than any stated margin, and it's otherwise too close to tell if one is within that margin. Signs are counted likewise. A percentage is null where the mean size is within the margin. Agreement between methods doesn't show that they're right.", "quantities": [{"quantity": "the threshold at 0 K of dissociative attachment, with the electron on what is lost, in eV", "methods_and_checks": ["A threshold is the least energy that an electron has to bring for the parts at rest, with no barrier or resonance calculated, and a negative one means that the step gives out energy. Single points in PySCF, in a triple-zeta basis with diffuse functions (quadruple zeta for CCSD(T)), on ωB97X-D3(BJ) structures, with a shared spin–orbit shift and, unless the value is vertical, zero-point energy. A member may never have been made. Each ion has the lowest form that any start reached. Other isomers weren't searched for, and may lie lower. Thresholds of attachment aren't checked against measurements."], "members": [{"member": "e⁻ + Mg(NH2)(NHtBu) → Mg(NHtBu) + NH2⁻", "ωB97M-V": 3.03, "PBE0-D3(BJ)": 2.85, "r²SCAN-D4": 2.83, "B2GP-PLYP-D3(BJ)": 2.91, "CCSD(T)": 2.92}, {"member": "e⁻ + Se(NH2)(NHtBu) → Se(NHtBu) + NH2⁻", "ωB97M-V": 1.55, "PBE0-D3(BJ)": 1.62, "r²SCAN-D4": 1.5, "B2GP-PLYP-D3(BJ)": 1.49, "CCSD(T)": 1.52}, {"member": "e⁻ + Te(NH2)(NHtBu) → Te(NHtBu) + NH2⁻", "ωB97M-V": 1.57, "PBE0-D3(BJ)": 1.64, "r²SCAN-D4": 1.52, "B2GP-PLYP-D3(BJ)": 1.54, "CCSD(T)": 1.55}], "agreement": {"margin": 0.05, "all methods": {"on_each_member's_sign": {"agree": 3, "disagree": 0}, "on_each_pair's_order": {"agree": 2, "disagree": 0, "too_close_to_tell": 1}}, "PBE0-D3(BJ) against ωB97M-V": {"on_each_member's_sign": {"agree": 3, "disagree": 0}, "on_each_pair's_order": {"agree": 2, "disagree": 0, "too_close_to_tell": 1}, "mean_difference": -0.0133, "mean_absolute_difference_as_percent_of_the_mean_size": 5.2, "mean_absolute_difference_in_changes_between_members_as_percent_of_their_mean_size": 16.9}, "r²SCAN-D4 against ωB97M-V": {"on_each_member's_sign": {"agree": 3, "disagree": 0}, "on_each_pair's_order": {"agree": 2, "disagree": 0, "too_close_to_tell": 1}, "mean_difference": -0.1, "mean_absolute_difference_as_percent_of_the_mean_size": 4.9, "mean_absolute_difference_in_changes_between_members_as_percent_of_their_mean_size": 10.1}, "B2GP-PLYP-D3(BJ) against ωB97M-V": {"on_each_member's_sign": {"agree": 3, "disagree": 0}, "on_each_pair's_order": {"agree": 2, "disagree": 0, "too_close_to_tell": 1}, "mean_difference": -0.07, "mean_absolute_difference_as_percent_of_the_mean_size": 3.4, "mean_absolute_difference_in_changes_between_members_as_percent_of_their_mean_size": 6.1}, "CCSD(T) against ωB97M-V": {"on_each_member's_sign": {"agree": 3, "disagree": 0}, "on_each_pair's_order": {"agree": 2, "disagree": 0, "too_close_to_tell": 1}, "mean_difference": -0.0533, "mean_absolute_difference_as_percent_of_the_mean_size": 2.6, "mean_absolute_difference_in_changes_between_members_as_percent_of_their_mean_size": 6.1}}}, {"quantity": "the threshold at 0 K of dissociative ionisation, in eV", "methods_and_checks": ["A threshold is the least energy that an electron has to bring for the parts at rest, with no barrier or resonance calculated, and a negative one means that the step gives out energy. Single points in PySCF, in a triple-zeta basis with diffuse functions (quadruple zeta for CCSD(T)), on ωB97X-D3(BJ) structures, with a shared spin–orbit shift and, unless the value is vertical, zero-point energy. A member may never have been made. Each ion has the lowest form that any start reached. Other isomers weren't searched for, and may lie lower. The check that follows covers only the members that are marked as within it. On 16 measured thresholds of dissociative ionisation (of halomethanes, three hydrides and three carbonyls), ωB97M-V is off by a mean of 0.25 eV (2.1%), which passes the limit of 3% that was set beforehand, as do its trends."], "members": [{"member": "e⁻ + Mg(NH2)(NHtBu) → Mg(NHtBu)⁺ (rearranged) + NH2 + 2 e⁻", "note": "Mg(NHtBu)⁺ has 1 new Mg–C contact at a bonding distance (2.32 Å). So this value isn't comparable with an intact ion's.", "ωB97M-V": 10.2, "PBE0-D3(BJ)": 10.07, "r²SCAN-D4": 10.01, "B2GP-PLYP-D3(BJ)": 10.19, "CCSD(T)": 10.23}, {"member": "e⁻ + Se(NH2)(NHtBu) → Se(NHtBu)⁺ + NH2 + 2 e⁻", "ωB97M-V": 9.99, "PBE0-D3(BJ)": 9.94, "r²SCAN-D4": 9.78, "B2GP-PLYP-D3(BJ)": 9.8, "CCSD(T)": 9.88}, {"member": "e⁻ + Te(NH2)(NHtBu) → Te(NHtBu)⁺ + NH2 + 2 e⁻", "note": "The triplet of Te(NHtBu)⁺ lies too close to its singlet to be sure of its spin. In ωB97M-V, Te(NHtBu)⁺ is a mixture of spins (⟨S²⟩ is 0.35, against 0.00 for a pure singlet), and no energy is corrected for that.", "ωB97M-V": 9.76, "PBE0-D3(BJ)": 9.64, "r²SCAN-D4": 9.47, "B2GP-PLYP-D3(BJ)": 9.61, "CCSD(T)": 9.67}], "agreement": {"margin": 0.05, "all methods": {"on_each_member's_sign": {"agree": 3, "disagree": 0}, "on_each_pair's_order": {"agree": 3, "disagree": 0}}, "PBE0-D3(BJ) against ωB97M-V": {"on_each_member's_sign": {"agree": 3, "disagree": 0}, "on_each_pair's_order": {"agree": 3, "disagree": 0}, "mean_difference": -0.1, "mean_absolute_difference_as_percent_of_the_mean_size": 1.0, "mean_absolute_difference_in_changes_between_members_as_percent_of_their_mean_size": 18.2}, "r²SCAN-D4 against ωB97M-V": {"on_each_member's_sign": {"agree": 3, "disagree": 0}, "on_each_pair's_order": {"agree": 3, "disagree": 0}, "mean_difference": -0.23, "mean_absolute_difference_as_percent_of_the_mean_size": 2.3, "mean_absolute_difference_in_changes_between_members_as_percent_of_their_mean_size": 22.7}, "B2GP-PLYP-D3(BJ) against ωB97M-V": {"on_each_member's_sign": {"agree": 3, "disagree": 0}, "on_each_pair's_order": {"agree": 3, "disagree": 0}, "mean_difference": -0.117, "mean_absolute_difference_as_percent_of_the_mean_size": 1.2, "mean_absolute_difference_in_changes_between_members_as_percent_of_their_mean_size": 40.9}, "CCSD(T) against ωB97M-V": {"on_each_member's_sign": {"agree": 3, "disagree": 0}, "on_each_pair's_order": {"agree": 3, "disagree": 0}, "mean_difference": -0.0567, "mean_absolute_difference_as_percent_of_the_mean_size": 0.8, "mean_absolute_difference_in_changes_between_members_as_percent_of_their_mean_size": 31.8}}}, {"quantity": "the threshold at 0 K of dissociative attachment, with the electron on what remains, in eV", "methods_and_checks": ["A threshold is the least energy that an electron has to bring for the parts at rest, with no barrier or resonance calculated, and a negative one means that the step gives out energy. Single points in PySCF, in a triple-zeta basis with diffuse functions (quadruple zeta for CCSD(T)), on ωB97X-D3(BJ) structures, with a shared spin–orbit shift and, unless the value is vertical, zero-point energy. A member may never have been made. Each ion has the lowest form that any start reached. Other isomers weren't searched for, and may lie lower. Thresholds of attachment aren't checked against measurements."], "members": [{"member": "e⁻ + Mg(NH2)(NHtBu) → Mg(NHtBu)⁻ + NH2", "ωB97M-V": 2.55, "PBE0-D3(BJ)": 2.36, "r²SCAN-D4": 2.38, "B2GP-PLYP-D3(BJ)": 2.56, "CCSD(T)": 2.49}, {"member": "e⁻ + Se(NH2)(NHtBu) → Se(NHtBu)⁻ + NH2", "ωB97M-V": 0.85, "PBE0-D3(BJ)": 0.88, "r²SCAN-D4": 0.73, "B2GP-PLYP-D3(BJ)": 0.82, "CCSD(T)": 0.78}, {"member": "e⁻ + Te(NH2)(NHtBu) → Te(NHtBu)⁻ + NH2", "ωB97M-V": 0.67, "PBE0-D3(BJ)": 0.67, "r²SCAN-D4": 0.55, "B2GP-PLYP-D3(BJ)": 0.67, "CCSD(T)": 0.63}], "agreement": {"margin": 0.05, "all methods": {"on_each_member's_sign": {"agree": 3, "disagree": 0}, "on_each_pair's_order": {"agree": 3, "disagree": 0}}, "PBE0-D3(BJ) against ωB97M-V": {"on_each_member's_sign": {"agree": 3, "disagree": 0}, "on_each_pair's_order": {"agree": 3, "disagree": 0}, "mean_difference": -0.0533, "mean_absolute_difference_as_percent_of_the_mean_size": 5.4, "mean_absolute_difference_in_changes_between_members_as_percent_of_their_mean_size": 11.7}, "r²SCAN-D4 against ωB97M-V": {"on_each_member's_sign": {"agree": 3, "disagree": 0}, "on_each_pair's_order": {"agree": 3, "disagree": 0}, "mean_difference": -0.137, "mean_absolute_difference_as_percent_of_the_mean_size": 10.1, "mean_absolute_difference_in_changes_between_members_as_percent_of_their_mean_size": 2.7}, "B2GP-PLYP-D3(BJ) against ωB97M-V": {"on_each_member's_sign": {"agree": 3, "disagree": 0}, "on_each_pair's_order": {"agree": 3, "disagree": 0}, "mean_difference": -0.00667, "mean_absolute_difference_as_percent_of_the_mean_size": 1.0, "mean_absolute_difference_in_changes_between_members_as_percent_of_their_mean_size": 2.1}, "CCSD(T) against ωB97M-V": {"on_each_member's_sign": {"agree": 3, "disagree": 0}, "on_each_pair's_order": {"agree": 3, "disagree": 0}, "mean_difference": -0.0567, "mean_absolute_difference_as_percent_of_the_mean_size": 4.2, "mean_absolute_difference_in_changes_between_members_as_percent_of_their_mean_size": 1.6}}}]}